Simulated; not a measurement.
{"material": "amorphous Sb₃₂Ge₇Se₆₁", "nominal_atomic_percent": {"Ge": 7.0, "Sb": 32.0, "Se": 61.0}, "how_its_cells_were_made": "A learned potential (a NEP) cooled 6 melts of about 100 atoms (starting temperature 1200 K) at 0.7 K/ps, under 0.3 GPa, and another, PET-MAD, annealed them. VASP, in r²SCAN+rVV10 without spin, then relaxed each glass's atoms and volume at 0 K. The melts were cooled under a load, which was chosen to bring six trial glasses near their measured densities. So fast a quench leaves more disorder than a real glass has, and the composition may really crystallise or unmix.", "cells": 6, "density": {"method": "The volume that VASP's r²SCAN+rVV10 gave after the learned potential's quench.", "known_error": "It was about 4% under the measured density in 32 chalcogenide glasses and films.", "g_per_cm3": 5.01}, "thermal_conductivity": {"method": "Calculated by the harmonic theory of Allen and Feldman, in r²SCAN+rVV10 without spin, by our plane-wave PAW DFT code. That relaxed each cell's atoms again at its volume, to 0.003 eV/Å, and found its force constants by perturbation theory, at 300 eV and Γ. They were interpolated to 4×4×4 wavevectors, with the long-ranged forces of the Born charges. A mode's diffusivity sums its couplings to the others by the heat flux, and we gave that sum's delta function a Gaussian's standard deviation of 0.34 to 0.35 meV, which is four spacings of the lower half of the modes. The modes have Bose–Einstein statistics, and the structure is frozen at every temperature. Anharmonicity, the long free paths of sound waves, any electrons' heat and a film's interfaces are left out.", "known_error": "It usually reads low, and it failed its check on changes. For about 35 chalcogenide glasses and films at room temperature, it gave a median of about 0.75 of the measured value, and 0.6 to 1.15 for eight in ten. Most bulk selenides read about 0.7, as did Ge₂Sb₂Te₅, the best-measured film, while one laboratory's films and two Te-rich glasses mostly read high. It followed the changes among bulk Ge–Ga–Se glasses, but among like tellurides it did worse than assuming none. Other temperatures are unchecked, and many such glasses soften or crystallise below 600 K.", "numerical_tests": "In tests on about ten chalcogenide cells, another k-point moved the value at 300 K by up to 4%, and the recommended 500 eV by about 1% at most. Leaving out the Born charges' forces lowered it by 2 to 6%. VASP's force constants, with our own sum, gave 7% more in one cell. Twice the atoms moved GeSe₂'s by −1 ± 3%.", "cautions": ["Some of these results are doubtful; see the notes after them."], "at_300_k_w_per_m_k": 0.165, "its_standard_error_over_the_cells": 0.003, "by_cell_at_300_k_w_per_m_k": {"1": 0.162, "2": 0.159, "3": 0.178, "4": 0.168, "5": 0.155, "6": 0.17}, "thermal_diffusivity_at_300_k_mm2_per_s": 0.127, "by_temperature_w_per_m_k": {"100 K": 0.148, "150 K": 0.158, "200 K": 0.162, "250 K": 0.164, "300 K": 0.165, "400 K": 0.167, "500 K": 0.167, "600 K": 0.168}, "notes_on_the_results": {"cautions": ["In cell 4, some interpolated modes away from Γ are imaginary, and are left out."]}}, "minimum_thermal_conductivity": {"method": "Cahill and Pohl's formula, for comparison, with the speeds of sound from Voigt's averages of VASP's r²SCAN+rVV10 elastic constants. For those a learned potential proposed how the ions follow a strain.", "known_error": "It reads high. For about 35 chalcogenides, the value at 300 K was a median 1.3 times the measured one, and 1.1 to 2.1 for eight in ten. Such cells' Young's moduli average about 14% under the measured ones, so the speeds are probably a little low.", "longitudinal_and_transverse_speeds_km_per_s": [2.2, 1.16], "at_300_k_w_per_m_k": 0.25, "at_high_temperature_w_per_m_k": 0.26}, "thermodynamics": {"method": "Our harmonic sums over the same r²SCAN+rVV10 modes of our DFT code, at constant volume.", "known_error": "They weren't checked against measurements. They leave out anharmonicity, expansion, the glass transition and the configurational entropy.", "heat_capacity_j_per_g_k": {"100 K": 0.202, "150 K": 0.234, "200 K": 0.248, "250 K": 0.256, "300 K": 0.26, "400 K": 0.264, "500 K": 0.267, "600 K": 0.268}, "vibrational_entropy_at_300_k_j_per_k_and_mole_of_atoms": 44.0, "zero_point_energy_mev_per_atom": 23.2}, "vibrations": {"method": "Our sums over the same harmonic r²SCAN+rVV10 modes and Allen–Feldman diffusivities of our DFT code, with the cells pooled. A participation ratio is 1 where all atoms share a mode's energy equally.", "known_error": "They weren't checked against measurements. In four cells of various glasses, VASP's wavenumbers agreed within about 5 cm⁻¹ (root mean square). So small a cell describes the lowest band poorly, and overstates a localised mode's participation ratio.", "columns": ["per cent of the modes", "their mean diffusivity in mm²/s", "per cent of the conductivity at 300 K", "their mean participation ratio at Γ", "per cent of the infrared intensity at Γ, by the Born charges of every cell"], "by_wavenumber_per_cm": {"0 to 20": [2.8, 0.473, 11.0, 0.39, 0.6], "20 to 40": [9.5, 0.282, 22.0, 0.46, 2.1], "40 to 60": [12.1, 0.202, 19.9, 0.48, 4.2], "60 to 80": [12.2, 0.148, 14.7, 0.46, 6.2], "80 to 100": [11.2, 0.115, 10.4, 0.42, 7.7], "100 to 120": [8.0, 0.087, 5.6, 0.33, 8.0], "120 to 140": [4.3, 0.053, 1.8, 0.16, 5.7], "140 to 160": [3.0, 0.045, 1.1, 0.1, 9.6], "160 to 180": [6.0, 0.06, 2.8, 0.18, 17.5], "180 to 200": [9.6, 0.07, 5.2, 0.27, 14.8], "200 to 220": [10.3, 0.054, 4.2, 0.25, 8.5], "220 to 240": [4.6, 0.027, 0.9, 0.13, 3.3], "240 to 260": [0.8, 0.009, 0.1, 0.05, 1.9], "260 to 280": [2.4, 0.01, 0.2, 0.05, 4.4], "280 to 300": [2.2, 0.01, 0.1, 0.04, 3.7], "300 to 320": [0.7, 0.004, 0.0, 0.03, 1.7], "320 to 340": [0.1, 0.0, 0.0, 0.04, 0.0]}}, "dielectric_response": {"method": "Perturbation theory in r²SCAN+rVV10 by our DFT code, on one shifted k-point, with the ions' part from the harmonic modes at Γ. One soft mode can dominate that part in a cell, so these are medians over every cell.", "known_error": "These weren't checked against measurements, and defect levels in a quenched cell's gap can inflate them. In 99 chalcogenide cells the electronic constant was a median 6% above that of a method in VASP, and the static one 9%. In cells 1, 2, 3 and 4, the program warned that the k-points may be too few for this response.", "electronic_dielectric_constant": 9.62, "static_dielectric_constant": 24.2, "mean_born_charges_e": {"Ge": 2.6, "Sb": 3.07, "Se": -1.9}}, "run_times": ["r²SCAN+rVV10 relaxation, perturbation theory with a field and Allen–Feldman sums in our DFT code, 6 runs (100 atoms): 1,077 to 1,350 s each on 16 vCPUs (AMD EPYC)."]}